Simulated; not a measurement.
{"formula": "Mg2CdTe3", "space_group": "Cc", "property": "point defect", "of": {"defect": "V on Mg's site", "site": ["Mg", "4a", 0, 0.0831, 0]}, "method": {"name": "r²SCAN+rVV10 supercell at one k-point, searched from several starting structures in PBEsol, corrected for its size, and set against HSE06's band edges", "program": "VASP 6.6.1, with our DFT code for the band edges and the permittivity, and pydefect 0.10.1 for the correction", "known_error": "Twenty-nine levels of Ti to Cu, nearly all in tetrahedral semiconductors, were 0.2 eV from measured ones on average, but both in gaps of over 3.5 eV were 0.8 too high; formation energies were 0.5 eV off for Schottky and Frenkel pairs, nearly all in halides, and a like calculation of neutral oxygen vacancies was 0.8 eV off."}, "notes": ["Charges from +3 to −3 were calculated, in a supercell of 48 atoms whose images lie 12.1 Å apart. There, at one mean-value k-point, away from Γ, VASP relaxed 35 defect structures with PBEsol, and then, with r²SCAN+rVV10, the best at each charge that the defect held. A relaxation stops, often at its first step in the second functional, once it is predicted to gain under 4 meV more in the first or 8 meV in the second, and that gain is counted. One that runs out of steps may have up to 50 meV left. The size correction (after Kumagai and Oba) uses a static permittivity of 8.1 to 8.2 by axis. Of two sites it is on the one that is lowest at a charge of +3, by 0.03 eV in PBEsol. Its other charges were started only there, and on another site its levels may differ.", "Where V has a partly filled d or f shell, its levels are less sure, since r²SCAN misplaces such a shell.", "The remaining notes are on the crystal's structure and ground state.", "The gap in r²SCAN+rVV10 is typically 20 to 30% too narrow, by our tests.", "With spin–orbit coupling a gap in r²SCAN+rVV10 is usually too narrow, so it needn't be nearer the real one than the gap without."], "caution": "Some of these results are doubtful; see the notes after them.", "values": {"host_band_gap_eV": 2.71, "stable_charges": [1, 0], "transition_levels": [{"charges": "+1/0", "above_valence_band_eV": 1.15, "below_conduction_band_eV": 1.56}], "formation_energy_with_fermi_level_at_valence_band_top_eV": {"+3": 0.87, "+2": 0.25, "+1": 0.01, "0": 1.16, "-1": 3.9, "-2": 7.42}, "formation_energy_with_fermi_level_in_mid_gap_eV": 1.16, "growth_for_these_energies": {"favours_the_defect": "most", "chemical_potentials_from_elements_at_0_K_eV": {"V": -0.23, "Mg": -1.02}, "in_equilibrium_with": ["solid CdTe from the Materials Project", "solid VTe from the Materials Project"]}, "unpaired_electrons": {"+1": 2, "0": 3}, "capture_of_a_carrier": {"charge_before": 1, "captures": "electron", "zero_phonon_line_eV": 1.56, "relaxation_energy_eV": 0.3, "mean_phonon_energy_meV": 20, "huang_rhys_factor": 15.1, "classical_barrier_to_nonradiative_capture_eV": 1.31, "emission_peak_if_radiative_eV": 1.26, "emission_width_at_300_K_eV": 0.3}}, "structure": {"cell": {"a": 7.914, "b": 13.713, "c": 7.921, "beta": 109.45}, "sites": [["Mg", "4a", 0, 0.0831, 0], ["Mg", "4a", 0.0017, 0.2495, 0.5001], ["Cd", "4a", 0.0016, 0.4161, 1.0007], ["Te", "4a", 0.3733, 0.0853, 0.122], ["Te", "4a", 0.3748, 0.2524, 0.6272], ["Te", "4a", 0.3806, 0.4166, 0.1272]], "relaxed_in": "r²SCAN+rVV10", "starting_structure": "a calculated one from the Alexandria database"}, "ground_state": {"method": "r²SCAN+rVV10", "program": "our DFT code", "energy_above_hull_meV_per_atom": 2, "magnetic_order": "none"}, "notes_on_the_results": {"notes": ["Aligned by the mean electrostatic potential, HSE06's valence-band top lies 0.26 eV below r²SCAN+rVV10's, and its conduction-band bottom 0.06 eV above r²SCAN+rVV10's, whose gap is 2.39 eV with the supercell's settings. These values leave out spin–orbit coupling, which narrows the ground state's gap by 0.26 eV. Unless it is said below, a deep level stays put while those edges move, so its depth changes by that edge's shift.", "No negative state was found to be stable in the gap (though the crossing (0/−1) lies only 0.03 eV inside the conduction band).", "At a charge of +1, with two unpaired electrons and 89% of the atoms' spin on one V, it has 4 Te at 2.68 Å, where Mg had 4 Te at 2.78 Å. At a charge of 0, with three unpaired electrons and 94% of the atoms' spin on one V, it has 4 Te at 2.75 Å, where Mg had 4 Te at 2.78 Å.", "These energies put the crystal 2 meV per atom above its competing phases of other formulas, which is within the functional's error, so it is taken as level with them, which narrows the chemical potentials' range or fixes them.", "At a charge of +1 the defect can capture an electron from the conduction-band bottom, which frees 1.56 eV. The atoms then move, by 4.0 amu^½ Å in mass-weighted distance, and give 0.30 eV to phonons, so the emission peaks at 1.26 eV. Of that relaxation, 0.09 eV is the correction for the cell's size, mostly for the ions' polarisation beyond it. The motion and its forces are only those within the cell. By the forces that set off that motion, the phonons' mean energy is 20 meV, and so the Huang–Rhys factor is 15. That makes the band 0.18 eV wide at half its height in the cold, and 0.30 eV at 300 K. The two states' parabolas cross 1.3 eV up, which is the classical barrier to capture without light. Any error in HSE06's gap passes into these energies. Stiff modes rule the phonons' mean energy, so the Huang–Rhys factor is a lower bound. This isn't the light of a transition within V's own d or f shells, which wasn't calculated. In our tests in GaN, this method's emission peaks were 0.15 to 0.9 eV too low.", "With the Fermi level at the valence-band top, the formation energy is 12.81 eV at a charge of −3. By these runs that charge is never stable, and in a larger cell the defect may not keep it.", "The size correction reaches 1.6 eV, so the energy at a charge of +3 is less sure. Only the nearest neighbours are listed, so longer bonds may be left out. HSE06 often makes so wide a gap too narrow, by a few tenths of an eV or, in the widest, by over 2 eV, so levels may lie further from one edge or both than is given, and one just inside the true gap may be missed. The edges' error also passes into the formation energies of charged states, and of those with a shallow or localised carrier."]}, "run_times": {"this_property": ["Our DFT code, r²SCAN single point, 2 runs (12 atoms): 36 s (3×3×3 k-mesh) and 56 s (96 k-points) on 4 vCPUs (Intel Xeon Platinum 8488C).", "Our DFT code, r²SCAN single point with band energies, 3 runs (12 atoms): from 12 s (3×3×3 k-mesh, bands at 5 k-points) to 37 s (3×3×3 k-mesh, bands at 80 k-points) on 4 vCPUs (AMD EPYC), summing to 81 s.", "Our DFT code, HSE06 single point with band energies (12 atoms, 3×3×3 k-mesh, bands at 1 k-point): 86 s on 16 vCPUs (AMD EPYC).", "Our DFT code, r²SCAN DFPT Γ-point phonons, permittivity and Born charges with their ground state (12 atoms, 36 k-points, further k-points of its own for the field's response): 77 s on 16 vCPUs (AMD EPYC).", "pydefect, finite-size charge corrections, 38 runs: 1 to 3 s each on 4 vCPUs (AMD EPYC), summing to 92 s.", "Its runs, timed or not, include those on the perfect crystal, and any on an element, but not those behind its hull of competing phases."]}}